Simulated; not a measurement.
{"formula": "ZrOsP", "space_group": "Pnma", "property": "orbital make-up of the electronic states", "method": {"name": "r²SCAN, with Löwdin's projections of the states", "program": "our DFT code", "known_error": "In our tests on 61 crystals, our DFT code and VASP agreed within 0.05 eV on a centre and 1 point on a share nine times in ten, but another choice of orbitals often changes a share by 10 to 60% of itself, and typically moves a centre by 0.1 eV, or by 0.3 for an early metal's d and 0.7 for a metal's p."}, "notes": ["Our DFT code projects the states on free atoms' orbitals, made orthogonal by Löwdin's method, and our own script averages over energy, so counts and shares are approximate.", "A shell's centre is the mean energy of the middle 80% of its filled states, over all its element's atoms, and its marks are the means around their 10% and 90% points. Its count includes its share of the bonds, so a formally empty shell has one too.", "Energies are from the Fermi level, and states are counted down to −12 eV, or −17 for Zr 4d and P 3p. A shell may have gaps between its marks, so its centre is a mean and needn't be a level. Weight in a distant band can pull a mark far out, and the centre too.", "Densities of states are of both spins, and are converged to about 5%, except beside narrow peaks and in dips. Those at the Fermi level are averaged over about 0.1 eV, so beside a steep edge they take in its tail.", "The rest of the states lies in shells that aren't named, such as most elements' outer s, or in no orbital, as between the atoms. Most metals' empty p shells aren't projected on, so their neighbours' counts and shares take in part of that weight.", "These states are calculated without spin–orbit coupling, which would split Os 5d."], "structure": {"cell": {"a": 6.457, "b": 3.913, "c": 7.3}, "sites": [["Zr", "4c", 0.0195, 0.25, 0.1789], ["Os", "4c", 0.1522, 0.25, 0.561], ["P", "4c", 0.2781, 0.25, 0.8777]], "relaxed_in": "r²SCAN", "starting_structure": "a calculated one from the Materials Project"}, "values": {"filled_shells": {"Zr 4d": {"electrons_per_atom": 3.2, "centre_eV": -3.04, "lower_mark_eV": -7.9, "upper_mark_eV": -0.6}, "Os 5d": {"electrons_per_atom": 7.0, "centre_eV": -3.18, "lower_mark_eV": -6.2, "upper_mark_eV": -1.0}, "P 3p": {"electrons_per_atom": 3.5, "centre_eV": -5.55, "lower_mark_eV": -7.4, "upper_mark_eV": -2.3}}, "states_at_the_fermi_level_per_eV_per_atom": 0.53, "mean_states_per_eV_per_atom_in_ranges_from_the_fermi_level": {"−1.5 to 0 eV": 0.58, "−0.3 to 0 eV": 0.47, "0 to 0.3 eV": 0.48, "0 to 1.5 eV": 0.43}, "shares_at_the_fermi_level_percent": {"Os 5d": 43, "Zr 4d": 41, "P 3p": 8, "the rest": 8}, "states_at_the_fermi_level_per_eV_per_atom_of_its_element": {"Zr 4d": 0.66, "Os 5d": 0.69, "P 3p": 0.12}}, "ground_state": {"method": "r²SCAN", "program": "our DFT code", "energy_above_hull_meV_per_atom": 11, "magnetic_order": "none"}, "notes_on_the_results": {"notes": ["Within 1.5 eV of the Fermi level the density of states, per eV and atom and averaged over about 0.1 eV, is highest (1.14) at the lower end of that range. Within 1.5 eV of the Fermi level it is lowest (0.26) at +0.80 eV.", "The remaining notes are on the crystal's structure and ground state.", "An estimate puts this formula's other structure higher. It rests on a stored DFT result in VASP's r²SCAN, shifted by a fit to the scale of our DFT code's r²SCAN. Only the shift depends on a structure that a learned potential relaxed."]}, "run_times": {"this_property": ["Our DFT code, r²SCAN single point with density of states (12 atoms, 270 k-points, 1,530-point k-mesh for the density of states): 25 s on 16 vCPUs (AMD EPYC)."]}}